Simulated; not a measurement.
{"formula": "Ag2IrO5", "space_group": "C2/c", "property": "Mössbauer parameters", "of": {"nucleus": "193Ir"}, "method": {"name": "r²SCAN", "program": "dft", "known_error": "These runs use's own PAW data, which differ from the ground state's."}, "notes": ["Spin–orbit coupling is left out, which can move the gradients at and beside Ir. In our tests it moved some heavy elements' by next to nothing, and Bi's in Bi₂Se₃ by over half."], "caution": "The crystal's structure or ground state is in some doubt; see the notes after the results.", "structure": {"cell": {"a": 10.816, "b": 5.222, "c": 7.288, "beta": 109.47}, "sites": [["Ag", "8f", 0.1473, 0.4922, 0.317], ["Ir", "4a", 0, 0, 0], ["O", "4e", 0, 0.1002, 0.25], ["O", "8f", 0.1243, 0.27, 0.04], ["O", "8f", 0.1405, 0.2345, 0.5901]], "relaxed_in": "r²SCAN", "starting_structure": "a calculated one from the Alexandria database"}, "values": {"sites": {"Ir": {"isomer_shift_mm_per_s": 0.94, "quadrupole_splitting_mm_per_s": 2.52, "Vzz_1e21_V_per_m2": 15.7, "asymmetry": 0.49, "Vzz_axis": "at 42° to its shortest bond (to O)"}}}, "ground_state": {"method": "r²SCAN", "program": "dft", "energy_above_hull_meV_per_atom": 69, "magnetic_order": "none"}, "notes_on_the_results": {"notes": ["The parameters are for atoms at rest. Velocities are for the γ ray of 73 keV. The splitting has the sign of eQVzz, for the ground level's tabulated quadrupole moment Q of +751 mb (Stone, IAEA, INDC(NDS)-0833, 2021).", "By Löwdin's projections in the DFT code, Ir's d orbitals hold 6.60 electrons, and dxy + dx²−y² − (dxz + dyz)/2 − dz² is +0.24, with z along the axis of Vzz. These counts move charge from anions to cations, so they compare only between sites with like neighbours, and to about 0.03 electron. A positive imbalance makes Vzz more positive, but uneven p orbitals, which aren't counted, often outweigh it.", "The isomer shift is against Ir metal, from the density at the nucleus by a straight line that is fitted to the measured shifts of 7 sites. So few sites make the known error itself unsure, and five of them are complex ions, which we calculated in salts of our own choice.", "The remaining notes are on the crystal's structure and ground state.", "By the formula's charges, there are holes on its Ag or its anions, which r²SCAN may spread too far. So the real crystal may have moments or a gap, as most other salts with such holes do in our calculations."]}, "run_times": {"this_property": ["r²SCAN single point with electric field gradients (16 atoms, 980 k-points): 3.9 min on 4 vCPUs (Intel Xeon).", "r²SCAN single point with electric field gradients on a coarser k-mesh as a check (16 atoms, 480 k-points): 76 s on 4 vCPUs (Intel Xeon).", "r²SCAN single point (16 atoms, 480 k-points): 19 s on 16 vCPUs (AMD EPYC).", "Together these used 26 vCPU-minutes."]}}